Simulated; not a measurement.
{"material": "amorphous La₀.₉Ti₀.₁O₁.₅₅ on monolayer WSe₂", "family": "amorphous insulators on monolayer channels", "design": {"channel": "WSe2", "host": "La", "guest": "Ti", "share": 0.1, "nitrogen": 0}, "what": "one periodic stack of amorphous La₀.₉Ti₀.₁O₁.₅₅ and monolayer WSe₂, with two interfaces", "formula": "La38Ti4W12H8O69Se24", "method": "A stack is periodic, with one perfect trigonal prismatic sheet of 12 formula units between the two faces of a film of the insulator. The film was melted and quenched alone by the learned potential PET-MAD, with every mass set to 25 u, and four hydrogens on each face, which extra anions balance (two H₂O in an oxide). Restraints kept it within 21 Å, the anions apart, and each hydrogen on an anion near its face. That potential, with D3's dispersion, laid the sheet on the film and set the stack's height. Then r²SCAN+rVV10 relaxed its atoms for up to about eight steps at Γ, and r²SCAN at one other k-point lined up the sheet and the film's middle by the potentials at their atoms. The insulator's edges are medians over 6 cells of the glass alone, which PET-MAD quenched and r²SCAN relaxed. They are from PBE0 with 1/ε∞ of exact exchange, in one snapshot of PET-MAD's zero-point and 300 K vibrations. The sheet is cut from the 2H crystal, as r²SCAN+rVV10 relaxes that. Its edges are the free sheet's in HSE06, each moved as spin–orbit coupling moves r²SCAN's. The code is our DFT code, but for the crystal, the spin–orbit shifts and the glass's ε∞, which are VASP's.", "check_against_measurements": {"summary": "This method failed its check, against 20 barriers for holes by photoemission on MoS₂ and WS₂ of one or more layers. A change of insulator was 1.31 eV off (root mean square), where 0.5 was allowed and predicting no change gives 1.28. The values were 1.0 eV off, and the worst, one each of TiO₂ and ZnO, 2.5 eV. Three changes of channel on silica were 0.95 eV off, against 0.57. Six conduction edges by internal photoemission were from 0.4 eV too low to 1.4 eV too high. These figures are from before hydrogen was tethered to the anions in the melt. The channel's gap, which the barrier for electrons subtracts, is unchecked, as are the density, the permittivity and the bonds.", "properties": {}}, "caveats": ["The barriers rest on the dipoles of the film's faces, which the potential and the assumed amount of hydrogen set, and the standard errors leave that out. The potential feels no long-range field, and nothing keeps a film unpolarised. So a stack's barriers are for the film's middle, between faces whose own can differ by 2 eV. An insulator that is grown on a sheet may meet it quite differently, and its screening of the sheet's gap isn't included.", "A stack has a gap if r²SCAN gives it over 0.3 eV at its one k-point. The others are averaged in, and the mean is unsound if they are the majority.", "By our own rule, a cell is partly crystallised if its cations' strongest Bragg peak is over half a perfect crystal's. Glassy ones have 0.15 to 0.4 of it, and some lie between.", "The hybrid's gaps of these glasses can miss those of real films by about 2 eV either way. Silica's is 9.9 eV against a measured 8.9 (Afanas'ev and Stesmans, 2000).", "The quick quench leaves defects in some films, such as molecules of water, or silicon with under four anions."], "this_stack": {"electron_barrier_ev": 2.842, "hole_barrier_ev": 0.507, "r2scan_gap_at_one_k_point_ev": 1.434}, "mean_of_all_stacks": {"electron_barrier_ev": 3.051, "hole_barrier_ev": 0.302, "percent_with_a_gap": 100.0}, "partly_crystallised": false, "strongest_bragg_peak_of_the_cations": 0.495, "closest_pair_across_without_hydrogen": {"atoms": "Se–O", "angstrom": 2.94}, "hydrogens_on_no_anion": 0, "oxygens_with_two_or_more_hydrogens": 0, "quench_ps": 16.2, "structure_from_learned_potential": {"lattice_angstrom": [[11.424, 0.0, 0.0], [-5.712, 9.894, 0.0], [0.0, 0.0, 25.455]], "sites_fractional": [["W", 0.1488, 0.6432, 0.0583], ["Se", 0.8154, 0.3097, 0.9931], ["Se", 0.8182, 0.3121, 0.1229], ["W", 0.3147, 0.976, 0.0585], ["Se", 0.9832, 0.6427, 0.9928], ["Se", 0.982, 0.6424, 0.124], ["W", 0.1489, 0.1435, 0.0581], ["Se", 0.8172, 0.8084, 0.9947], ["Se", 0.8137, 0.8068, 0.1211], ["W", 0.3153, 0.4746, 0.0584], ["Se", 0.9824, 0.1425, 0.9923], ["Se", 0.982, 0.1427, 0.1235], ["W", 0.4809, 0.8085, 0.0585], ["Se", 0.1489, 0.4761, 0.9929], ["Se", 0.1489, 0.475, 0.1225], ["W", 0.4804, 0.3096, 0.0584], ["Se", 0.1496, 0.9765, 0.9928], ["Se", 0.1479, 0.9766, 0.1237], ["W", 0.6446, 0.6396, 0.0582], ["Se", 0.3152, 0.3091, 0.9922], ["Se", 0.3149, 0.309, 0.1242], ["W", 0.8163, 0.978, 0.058], ["Se", 0.479, 0.641, 0.9933], ["Se", 0.4809, 0.6421, 0.1241], ["W", 0.6495, 0.1438, 0.0586], ["Se", 0.3156, 0.8101, 0.9928], ["Se", 0.3151, 0.8092, 0.124], ["W", 0.816, 0.4774, 0.0582], ["Se", 0.4821, 0.1429, 0.9935], ["Se", 0.4816, 0.1434, 0.1231], ["W", 0.9853, 0.8091, 0.0584], ["Se", 0.6472, 0.4749, 0.9932], ["Se", 0.6479, 0.4758, 0.1237], ["W", 0.9824, 0.3086, 0.0579], ["Se", 0.6479, 0.9766, 0.9934], ["Se", 0.6489, 0.9752, 0.1234], ["O", 0.5337, 0.9539, 0.3386], ["La", 0.5305, 0.7342, 0.349], ["La", 0.3104, 0.1988, 0.775], ["La", 0.3108, 0.5355, 0.4605], ["O", 0.8423, 0.7249, 0.6784], ["La", 0.9384, 0.2123, 0.3835], ["O", 0.9802, 0.8267, 0.5848], ["O", 0.7952, 0.2766, 0.8058], ["La", 0.0405, 0.477, 0.6778], ["O", 0.6516, 0.7772, 0.8924], ["O", 0.7148, 0.1527, 0.4292], ["O", 0.532, 0.7161, 0.4443], ["O", 0.7812, 0.432, 0.7149], ["La", 0.6993, 0.6217, 0.4599], ["La", 0.3805, 0.128, 0.6321], ["O", 0.7679, 0.8297, 0.5147], ["La", 0.0307, 0.1269, 0.6593], ["O", 0.2057, 0.9653, 0.7942], ["O", 0.1084, 0.1527, 0.3581], ["O", 0.3279, 0.2939, 0.285], ["O", 0.8759, 0.2101, 0.6971], ["O", 0.1969, 0.0368, 0.4394], ["La", 0.9043, 0.5046, 0.7978], ["O", 0.5717, 0.9407, 0.5451], ["Ti", 0.0081, 0.7726, 0.6522], ["La", 0.6375, 0.5303, 0.7245], ["La", 0.9478, 0.2063, 0.7867], ["Ti", 0.5905, 0.1118, 0.3699], ["La", 0.9944, 0.8575, 0.7661], ["O", 0.2711, 0.2335, 0.5855], ["O", 0.3135, 0.7272, 0.808], ["O", 0.0318, 0.423, 0.3386], ["O", 0.2293, 0.2912, 0.7133], ["La", 0.9996, 0.5602, 0.3987], ["O", 0.7993, 0.6535, 0.7974], ["La", 0.6481, 0.2792, 0.4828], ["La", 0.7471, 0.0148, 0.2746], ["La", 0.1112, 0.0965, 0.2682], ["O", 0.6657, 0.1688, 0.2325], ["O", 0.5087, 0.2617, 0.5547], ["La", 0.9652, 0.9171, 0.3895], ["La", 0.7198, 0.7379, 0.5964], ["La", 0.6322, 0.5729, 0.8594], ["O", 0.7657, 0.9335, 0.6457], ["O", 0.2305, 0.8616, 0.5141], ["O", 0.4518, 0.0392, 0.4368], ["O", 0.3225, 0.8939, 0.6401], ["O", 0.8173, 0.4891, 0.4544], ["La", 0.0384, 0.331, 0.5329], ["O", 0.4202, 0.1163, 0.7238], ["La", 0.6531, 0.1889, 0.7325], ["La", 0.8777, 0.3944, 0.2685], ["O", 0.7526, 0.5687, 0.5518], ["La", 0.9869, 0.6539, 0.5281], ["O", 0.1114, 0.5651, 0.2389], ["O", 0.062, 0.7101, 0.7201], ["O", 0.8197, 0.3097, 0.5541], ["O", 0.7067, 0.4545, 0.261], ["La", 0.6874, 0.8602, 0.7276], ["La", 0.2985, 0.5329, 0.7754], ["O", 0.5434, 0.6854, 0.7973], ["La", 0.6845, 0.9426, 0.4664], ["O", 0.6143, 0.1779, 0.6415], ["O", 0.4505, 0.5075, 0.5506], ["O", 0.9317, 0.0733, 0.4578], ["O", 0.0428, 0.8885, 0.311], ["La", 0.52, 0.8521, 0.8418], ["O", 0.1121, 0.9533, 0.677], ["O", 0.5627, 0.6524, 0.6729], ["O", 0.0638, 0.4448, 0.7699], ["La", 0.5051, 0.2584, 0.2627], ["O", 0.8953, 0.9241, 0.2347], ["O", 0.2738, 0.5926, 0.6925], ["Ti", 0.3955, 0.3366, 0.5291], ["La", 0.3459, 0.4521, 0.6412], ["O", 0.9707, 0.2015, 0.2725], ["O", 0.7875, 0.4931, 0.8784], ["La", 0.2204, 0.4504, 0.2971], ["La", 0.7165, 0.4062, 0.614], ["O", 0.5183, 0.3781, 0.6583], ["O", 0.9368, 0.0139, 0.7422], ["O", 0.9533, 0.7804, 0.4654], ["O", 0.2016, 0.5855, 0.534], ["O", 0.7913, 0.9729, 0.3604], ["O", 0.2956, 0.0125, 0.2484], ["O", 0.6394, 0.7594, 0.2753], ["La", 0.8035, 0.6903, 0.284], ["La", 0.3497, 0.7942, 0.5703], ["La", 0.7348, 0.0917, 0.6016], ["O", 0.7465, 0.2145, 0.3304], ["La", 0.3017, 0.8636, 0.7337], ["La", 0.0279, 0.9972, 0.5173], ["O", 0.4963, 0.202, 0.3509], ["O", 0.3439, 0.473, 0.3759], ["O", 0.1962, 0.7912, 0.3973], ["La", 0.1965, 0.7848, 0.2997], ["O", 0.2494, 0.3109, 0.4848], ["O", 0.5512, 0.9472, 0.754], ["O", 0.7509, 0.6962, 0.3726], ["O", 0.5033, 0.4056, 0.7978], ["O", 0.5057, 0.376, 0.4631], ["O", 0.9643, 0.6143, 0.3149], ["O", 0.7628, 0.9874, 0.8231], ["O", 0.111, 0.3646, 0.6223], ["O", 0.9508, 0.1151, 0.5714], ["O", 0.9875, 0.609, 0.6192], ["Ti", 0.2721, 0.9298, 0.4464], ["O", 0.0627, 0.417, 0.4458], ["O", 0.1806, 0.2929, 0.8288], ["La", 0.3296, 0.2592, 0.3912], ["O", 0.3154, 0.6728, 0.3152], ["H", 0.3, 0.9914, 0.212], ["H", 0.8608, 0.9059, 0.1993], ["H", 0.1397, 0.5748, 0.2028], ["H", 0.6549, 0.1552, 0.1951], ["H", 0.6906, 0.8122, 0.9264], ["H", 0.7729, 0.4221, 0.9024], ["H", 0.1851, 0.2938, 0.8665], ["H", 0.7831, 0.9364, 0.8483]]}, "structure_after_r2scan": {"lattice_angstrom": [[11.424, 0.0, 0.0], [-5.712, 9.894, 0.0], [0.0, 0.0, 25.455]], "sites_fractional": [["W", 0.1285, 0.6057, 0.0573], ["Se", 0.7949, 0.2733, 0.9908], ["Se", 0.8006, 0.2773, 0.1216], ["W", 0.2948, 0.9392, 0.0575], ["Se", 0.9636, 0.6069, 0.9911], ["Se", 0.9619, 0.6052, 0.1233], ["W", 0.1274, 0.1049, 0.0571], ["Se", 0.7972, 0.7713, 0.9927], ["Se", 0.7943, 0.7704, 0.1223], ["W", 0.2951, 0.4387, 0.0575], ["Se", 0.9617, 0.1044, 0.9906], ["Se", 0.9618, 0.1073, 0.1226], ["W", 0.4623, 0.772, 0.0579], ["Se", 0.1303, 0.4404, 0.991], ["Se", 0.1275, 0.4369, 0.1223], ["W", 0.4614, 0.2727, 0.0572], ["Se", 0.1289, 0.9388, 0.9916], ["Se", 0.128, 0.9393, 0.1235], ["W", 0.6266, 0.6042, 0.0571], ["Se", 0.2946, 0.2722, 0.9916], ["Se", 0.2943, 0.2714, 0.1232], ["W", 0.7963, 0.9398, 0.0574], ["Se", 0.4598, 0.6045, 0.9921], ["Se", 0.4616, 0.605, 0.1237], ["W", 0.6301, 0.1081, 0.0578], ["Se", 0.2963, 0.773, 0.9919], ["Se", 0.2952, 0.7725, 0.1232], ["W", 0.796, 0.4412, 0.0563], ["Se", 0.4623, 0.1058, 0.9919], ["Se", 0.4616, 0.1068, 0.1226], ["W", 0.9636, 0.7721, 0.0576], ["Se", 0.6267, 0.4384, 0.9912], ["Se", 0.6288, 0.4389, 0.1229], ["W", 0.9629, 0.2724, 0.0557], ["Se", 0.6281, 0.9413, 0.993], ["Se", 0.6301, 0.9399, 0.1234], ["O", 0.5471, 0.9584, 0.3381], ["La", 0.5474, 0.7433, 0.3466], ["La", 0.3025, 0.2127, 0.7744], ["La", 0.326, 0.5535, 0.4647], ["O", 0.8643, 0.7396, 0.6737], ["La", 0.9415, 0.2156, 0.3845], ["O", 0.0053, 0.8534, 0.5829], ["O", 0.7977, 0.3032, 0.8092], ["La", 0.0387, 0.4956, 0.6775], ["O", 0.6192, 0.7655, 0.9018], ["O", 0.7263, 0.1582, 0.4299], ["O", 0.5459, 0.7338, 0.4419], ["O", 0.7868, 0.4493, 0.7127], ["La", 0.7026, 0.6287, 0.4612], ["La", 0.3738, 0.1433, 0.6345], ["O", 0.7774, 0.8358, 0.5138], ["La", 0.0322, 0.1413, 0.661], ["O", 0.2031, 0.9786, 0.7968], ["O", 0.1175, 0.1621, 0.3574], ["O", 0.3362, 0.2974, 0.2835], ["O", 0.8553, 0.2094, 0.7028], ["O", 0.2142, 0.0433, 0.4445], ["La", 0.9115, 0.5297, 0.7964], ["O", 0.5727, 0.9246, 0.5584], ["Ti", 0.0437, 0.8053, 0.6482], ["La", 0.6406, 0.5492, 0.7203], ["La", 0.9484, 0.2279, 0.79], ["Ti", 0.6001, 0.1133, 0.3718], ["La", 0.995, 0.8716, 0.7625], ["O", 0.2678, 0.2464, 0.5842], ["O", 0.3129, 0.7369, 0.8083], ["O", 0.0428, 0.433, 0.3442], ["O", 0.2405, 0.3216, 0.7128], ["La", 0.0043, 0.578, 0.4003], ["O", 0.797, 0.672, 0.7952], ["La", 0.6514, 0.2845, 0.482], ["La", 0.7599, 0.0291, 0.2717], ["La", 0.1162, 0.0998, 0.2681], ["O", 0.6623, 0.1679, 0.2294], ["O", 0.5066, 0.2639, 0.554], ["La", 0.9747, 0.9245, 0.3895], ["La", 0.7388, 0.7614, 0.5986], ["La", 0.6295, 0.5841, 0.855], ["O", 0.7857, 0.9542, 0.6502], ["O", 0.2404, 0.8322, 0.5086], ["O", 0.4661, 0.0321, 0.4391], ["O", 0.2704, 0.8932, 0.6419], ["O", 0.8142, 0.4924, 0.4534], ["La", 0.0458, 0.3453, 0.537], ["O", 0.4164, 0.1307, 0.7262], ["La", 0.6515, 0.2089, 0.7353], ["La", 0.8959, 0.4044, 0.2705], ["O", 0.765, 0.5845, 0.5531], ["La", 0.9903, 0.6608, 0.5263], ["O", 0.1206, 0.5732, 0.2349], ["O", 0.0685, 0.7264, 0.7235], ["O", 0.8189, 0.3184, 0.5561], ["O", 0.7195, 0.461, 0.2599], ["La", 0.6944, 0.885, 0.7299], ["La", 0.3037, 0.5472, 0.7689], ["O", 0.5449, 0.7013, 0.7961], ["La", 0.6821, 0.9475, 0.4756], ["O", 0.6041, 0.1821, 0.6435], ["O", 0.4681, 0.5139, 0.5461], ["O", 0.9347, 0.0761, 0.4554], ["O", 0.0455, 0.8933, 0.308], ["La", 0.5161, 0.8601, 0.8426], ["O", 0.1169, 0.9854, 0.6804], ["O", 0.5688, 0.6744, 0.6716], ["O", 0.0666, 0.4626, 0.7686], ["La", 0.5189, 0.2633, 0.2693], ["O", 0.9049, 0.9436, 0.2217], ["O", 0.2773, 0.6177, 0.6863], ["Ti", 0.3997, 0.3416, 0.5272], ["La", 0.3441, 0.4745, 0.6329], ["O", 0.987, 0.2231, 0.2686], ["O", 0.7861, 0.5067, 0.8795], ["La", 0.2298, 0.4511, 0.3013], ["La", 0.71, 0.4129, 0.6127], ["O", 0.5174, 0.3938, 0.6559], ["O", 0.9466, 0.0403, 0.7494], ["O", 0.9627, 0.7844, 0.4629], ["O", 0.2495, 0.5725, 0.5531], ["O", 0.8152, 0.9879, 0.3524], ["O", 0.306, 0.0183, 0.2472], ["O", 0.6614, 0.7775, 0.2695], ["La", 0.8183, 0.6964, 0.2845], ["La", 0.3406, 0.7885, 0.5834], ["La", 0.7373, 0.1053, 0.607], ["O", 0.7523, 0.2198, 0.3293], ["La", 0.3016, 0.8808, 0.738], ["La", 0.0407, 0.0186, 0.5169], ["O", 0.5056, 0.2058, 0.3566], ["O", 0.3565, 0.4838, 0.3782], ["O", 0.2066, 0.8056, 0.392], ["La", 0.2113, 0.7889, 0.2976], ["O", 0.2526, 0.319, 0.4826], ["O", 0.5525, 0.9638, 0.7564], ["O", 0.7599, 0.7033, 0.3708], ["O", 0.5043, 0.4202, 0.7954], ["O", 0.5107, 0.3797, 0.4624], ["O", 0.9778, 0.6219, 0.3123], ["O", 0.7625, 0.0052, 0.8311], ["O", 0.0954, 0.3638, 0.6272], ["O", 0.948, 0.1228, 0.5699], ["O", 0.029, 0.6434, 0.6158], ["Ti", 0.2839, 0.9288, 0.4464], ["O", 0.085, 0.4733, 0.4579], ["O", 0.1878, 0.3207, 0.8297], ["La", 0.3357, 0.2665, 0.3944], ["O", 0.3346, 0.6801, 0.3088], ["H", 0.3339, 0.0055, 0.2129], ["H", 0.8134, 0.874, 0.214], ["H", 0.1788, 0.5889, 0.2053], ["H", 0.6376, 0.1386, 0.1937], ["H", 0.6976, 0.8388, 0.9179], ["H", 0.7585, 0.4135, 0.887], ["H", 0.1961, 0.3286, 0.8674], ["H", 0.8062, 0.9594, 0.8461]]}, "definitions": "The barrier for holes is the channel's valence edge less the insulator's, and that for electrons is the insulator's conduction edge less the channel's. By our own rule, the glass's valence edge passes over one filled level for every 20 anions, which in oxides usually puts it 0.2 to 0.7 eV under the highest, and with nitrogen can put it further. Its conduction edge passes over up to as many empty levels that are spread over fewer than ten atoms.", "run_times": ["r²SCAN and HSE06 on the channel in our DFT code, 2 runs (3 to 12 atoms): 24 to 45 s each on 16 vCPUs (AMD EPYC, Intel Xeon).", "melt, quench and vibrations of the glass with PET-MAD, 6 runs (92 atoms): 1,781 to 1,910 s each on 4 vCPUs (AMD EPYC).", "r²SCAN relaxation of the glass in our DFT code, 6 runs (92 atoms): 167 to 620 s each on 16 vCPUs (AMD EPYC).", "levels of the glass in our DFT code, once with HSE06 and twice with dielectric-dependent PBE0, 6 runs (92 atoms): 241 to 458 s each on 16 vCPUs (AMD EPYC, Intel Xeon).", "melt and quench of the film with PET-MAD, 16 runs (119 atoms): 1,855 to 2,255 s each on 4 vCPUs (AMD EPYC).", "relaxation of the sheet on the film with PET-MAD and D3, 16 runs (155 atoms): 254 to 680 s each on 4 vCPUs (AMD EPYC).", "r²SCAN+rVV10 relaxation of the stack in our DFT code, 15 runs (155 atoms): 105 to 240 s each on 16 vCPUs (AMD EPYC, Intel Xeon).", "r²SCAN+rVV10 relaxation of the stack in our DFT code, with no result as it stopped with an error, 2 runs: 330 to 452 s each on 16 vCPUs (AMD EPYC)."]}